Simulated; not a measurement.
{"formula": "Ta2CrB2", "space_group": "P4/mbm", "property": "phonon-limited electrical resistivity", "method": {"name": "Harmonic phonons and their coupling to the electrons by linear response in PBEsol, with spin–orbit coupling, and then the Boltzmann equation, whose result our own script scales to the converged plasma energy", "program": "dft", "known_error": "In our tests on 16 heavy metals it gave 0.6 to 1.3 times the measured resistivities, and typically 0.85 times."}, "notes": ["The mesh of phonons stands for a supercell 12 Å wide. The electrons' smearing of 0.4 eV, with which the phonons were calculated, can hide a weak charge-density wave. For the sums over the Fermi surface, the phonons and their coupling were interpolated onto a much denser mesh.", "The resistivity that is given without an axis is the inverse of the conductivity's mean over directions, the mean free path is a mean too, and the plasma energy a root mean square.", "In our tests on 19 superconductors, which were without spin–orbit coupling, λ in PBEsol missed the value inferred from experiment by a factor of 1.4 on average.", "It's in PBEsol since we don't run r²SCAN's linear response with spin–orbit coupling."], "caution": "Some of these results are doubtful; see the notes after them.", "values": {"resistivity_300K_microohm_cm": 29, "resistivity_by_axis_300K_microohm_cm": {"a": 34, "c": 22}, "resistivity_rise_300K_percent_per_K": 0.43, "resistivity_77K_microohm_cm": 2.6, "resistivity_of_8nm_wire_along_best_of_three_axes_300K_microohm_cm": 35, "current_weighted_mean_free_path_300K_nm": 11, "drude_lifetime_300K_fs": 30, "electronic_thermal_conductivity_by_wiedemann_franz_300K_W_per_m_K": 26, "plasma_energy_eV": 2.4, "plasma_energy_by_axis_eV": {"a": 2.2, "c": 2.8}, "root_mean_square_fermi_speed_1e6_m_per_s": 0.31, "states_of_both_spins_at_fermi_level_per_eV_per_atom": 0.26, "electron_phonon_coupling_lambda": 0.15, "transport_electron_phonon_coupling": 0.17, "phonon_energy_below_which_half_of_the_transport_coupling_lies_meV": 32, "phonon_energy_below_which_half_of_the_resistivity_at_77K_lies_meV": 19}, "structure": {"cell": {"a": 5.916, "c": 3.223}, "sites": [["Ta", "4g", 0.1808, 0.6808, 0], ["Cr", "2b", 0, 0, 0.5], ["B", "4h", 0.3889, 0.8889, 0.5]], "relaxed_in": "r²SCAN", "starting_structure": "a calculated one from the Materials Project"}, "ground_state": {"method": "r²SCAN", "program": "dft", "energy_above_hull_meV_per_atom": 0, "magnetic_order": "none"}, "notes_on_the_results": {"notes": ["The ground state is a semimetal, whose bands overlap by under 0.5 eV, so the values depend strongly on where the functional puts the bands' edges. Two such crystals that we compared with measurements got only about a third of their measured resistivities.", "The values aren't for the structure given, but for the one to which it relaxes again in PBEsol without spin–orbit coupling, where its volume is 1.3% smaller.", "The density of states is averaged over much less than 0.1 eV, and a mean over that range differs from it.", "In μΩ cm, the resistivity is 1207 times the transport coupling, λ_tr, over the square of the plasma energy in eV, times 0.84 for how fully 300 K excites the phonons, and times 0.95 for the rest: the current favours the states that scatter least, and the bands change within kT of the Fermi level. The rise with temperature and the value at 77 K are by Ziman's formula, which at 77 K lay 10 to 80% above the full Boltzmann equation in our tests.", "The wire is a square one along c, the best of three directions at right angles, whose walls scatter every electron diffusely. Wires in other directions may differ: in our two tests on cubic metals, they gave up to 7% more in NiAl, and about twice as much in ReO₃.", "The mean free path isn't scaled to the converged plasma energy, and its convergence with the mesh for the Fermi surface wasn't checked. With an eighth of the points on the mesh for the Fermi surface, the resistivity comes out within 1%, and the wire's differs by under 1%. The full mesh's density of states is within 3% of the converged one. The phonons' own mesh wasn't refined. At q = (0, 0, 0.5), q = (0.5, 0, 0) and q = (0.5, 0.5, 0.5) in the reciprocal axes of the cell that is given, where a distortion would double the primitive cell, the phonons are merely interpolated, so an instability there could be missed."]}, "run_times": {"this_property": ["PBEsol single point, 2 runs (10 atoms): 5 s (80 k-points) and 10 s (784 k-points) on 4 vCPUs (Intel Xeon).", "PBEsol relaxation (10 atoms, 350 k-points, 6 steps): 23 s on 4 vCPUs (Intel Xeon Platinum 8124M).", "PBEsol+SOC DFPT electron–phonon coupling with its ground state, Boltzmann resistivity and Eliashberg equations (10 atoms, 324 k-points, 12-point q-mesh, 6,144-point fine k- and q-mesh): 8.5 h on 60 vCPUs (Intel Xeon).", "Together these used 511 vCPU-hours."]}}